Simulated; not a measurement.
{"series": "Capture at the levels of Y_Hf–Cu_i in monoclinic HfO₂", "what_changes": "the charge", "about": "These values are gathered from the members' own records, and the series may have further members that aren't given here. A pair of members is compared in the methods that have both. The methods disagree on it if two put it in opposite orders, each by more than any stated margin, and it's otherwise too close to tell if one is within that margin. Signs are counted likewise. A percentage is null where the mean size is within the margin. Agreement between methods doesn't show that they're right.", "quantities": [{"quantity": "the level above the valence band, in eV", "methods_and_checks": ["DFT, in supercells of 120 to 224 sites, with the screened hybrid HSE06, r²SCAN with 1/ε∞ of exact exchange (DD-r²SCAN), the middle-range hybrid HISS and plain r²SCAN. Each has its own band edges and its own curves, along the line between the two charges' minima. A small v is a vacancy. HSE06's levels passed their lab check, missing 55 measured ones, mostly in Si, Ge and GaN, by 0.13 eV on average (10% of the gap), while HISS's and r²SCAN's failed it. HSE06's differences within a host missed by 0.14 eV, nearly their own mean size, its only three in oxides were about 0.4 eV too shallow, and no gate oxide or silicon nitride was checked."], "members": [{"member": "(+2/+1)", "HSE06": 0.87, "DD-r²SCAN": 1.18, "HISS": 1.15}, {"member": "(+1/0)", "note": "Its own record has further notes.", "HSE06": 2.72, "DD-r²SCAN": 3.32, "HISS": 3.28, "r²SCAN": 1.96}, {"member": "(0/-1)", "note": "-1 is never the stable charge.", "HSE06": 5.21, "DD-r²SCAN": 5.73, "HISS": 5.98, "r²SCAN": 4.35}, {"member": "(-1/-2)", "note": "-1 is never the stable charge.", "HSE06": 4.88, "DD-r²SCAN": 5.41, "HISS": 5.62, "r²SCAN": 4.04}]}, {"quantity": "the mean of the two charges' relaxation energies, in eV", "methods_and_checks": ["DFT, in supercells of 120 to 224 sites, with the screened hybrid HSE06, r²SCAN with 1/ε∞ of exact exchange (DD-r²SCAN), the middle-range hybrid HISS and plain r²SCAN. Each has its own band edges and its own curves, along the line between the two charges' minima. A small v is a vacancy. These missed their lab check: 20 in HSE06, mostly in GaN, were too large by 0.17 eV on average (53% of their mean), as an offset and not a factor, though changes within a host were good to 28%."], "members": [{"member": "(+2/+1)", "HSE06": 1.07, "DD-r²SCAN": 1.11, "HISS": 1.19, "r²SCAN": 0.88}, {"member": "(+1/0)", "note": "Its own record has further notes.", "HSE06": 1.64, "DD-r²SCAN": 1.68, "HISS": 1.75}, {"member": "(0/-1)", "note": "-1 is never the stable charge. HSE06's, DD-r²SCAN's, HISS's and r²SCAN's rest on an extended curve.", "HSE06": 1.15, "DD-r²SCAN": 1.24, "HISS": 1.28, "r²SCAN": 1.11}, {"member": "(-1/-2)", "note": "-1 is never the stable charge.", "HSE06": 0.98, "DD-r²SCAN": 1.01, "HISS": 1.05, "r²SCAN": 0.91}]}, {"quantity": "the classical barrier to capturing an electron, in eV, where the level is in the gap and the curves give one under 2.5", "methods_and_checks": ["DFT, in supercells of 120 to 224 sites, with the screened hybrid HSE06, r²SCAN with 1/ε∞ of exact exchange (DD-r²SCAN), the middle-range hybrid HISS and plain r²SCAN. Each has its own band edges and its own curves, along the line between the two charges' minima. A small v is a vacancy. These missed their lab check: half of 16 in HSE06 were 0.12 to 2.3 eV where the measured activation energy is under 0.09, so a high one doesn't show that the real capture is slow."], "members": [{"member": "(+2/+1)", "note": "HSE06's is over 2.5. r²SCAN's rests on an extended curve."}, {"member": "(+1/0)", "note": "Its own record has further notes."}, {"member": "(0/-1)", "note": "-1 is never the stable charge. HSE06's, DD-r²SCAN's, HISS's and r²SCAN's rest on an extended curve.", "HSE06": 0.09, "DD-r²SCAN": 0.02, "HISS": 0.09}, {"member": "(-1/-2)", "note": "-1 is never the stable charge. DD-r²SCAN's rests on an extended curve.", "HSE06": 0.0, "DD-r²SCAN": 0.01, "HISS": 0.0, "r²SCAN": 0.03}]}, {"quantity": "the classical barrier to capturing a hole, in eV, where the level is in the gap and the curves give one under 2.5", "methods_and_checks": ["DFT, in supercells of 120 to 224 sites, with the screened hybrid HSE06, r²SCAN with 1/ε∞ of exact exchange (DD-r²SCAN), the middle-range hybrid HISS and plain r²SCAN. Each has its own band edges and its own curves, along the line between the two charges' minima. A small v is a vacancy. These missed their lab check: half of 16 in HSE06 were 0.12 to 2.3 eV where the measured activation energy is under 0.09, so a high one doesn't show that the real capture is slow."], "members": [{"member": "(+2/+1)", "HSE06": 0.01, "DD-r²SCAN": 0.0, "HISS": 0.0, "r²SCAN": 0.03}, {"member": "(+1/0)", "note": "Its own record has further notes. DD-r²SCAN's, HISS's and r²SCAN's rest on an extended curve.", "r²SCAN": 0.03}, {"member": "(0/-1)", "note": "-1 is never the stable charge. HSE06's is over 2.5."}, {"member": "(-1/-2)", "note": "-1 is never the stable charge. HSE06's is over 2.5."}]}]}